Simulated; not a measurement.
{"formula": "PtCu2Sn4", "space_group": "R-3m", "property": "electric field gradients and quadrupole couplings", "method": {"name": "r²SCAN", "program": "dft", "known_error": "These runs use's own PAW data, which differ from the ground state's."}, "notes": ["The gradients are for atoms at rest. Vzz is the tensor's principal value of largest size. A coupling is the size of eQVzz/h, for the isotope's tabulated quadrupole moment Q (Stone, IAEA, INDC(NDS)-0833, 2021). A site's number counts its element's sites in the structure's order.", "Spin–orbit coupling is left out, which can move the gradients at and beside Pt and Sn. In our tests it moved some heavy elements' by next to nothing, and Bi's in Bi₂Se₃ by over half.", "We haven't compared a gradient at Pt with measurement, so the known error doesn't cover it.", "The remaining notes are on the crystal's structure and ground state.", "r²SCAN puts grey tin, the reference for Sn, about 0.1 eV per atom too far below white tin, the metal (against the real difference in Mehl et al., arXiv:2010.07168). So a metal's formation energy can be about 0.1 eV too high for each Sn atom, as our fit to measured intermetallics also finds, with a wide scatter. That changes its energy above the hull only where elemental Sn is a competing phase."], "caution": "Some of these results are doubtful; see the notes after them.", "structure": {"cell": {"a": 4.288, "c": 26.976}, "sites": [["Pt", "3a", 0, 0, 0], ["Cu", "6c", 0, 0, 0.0975], ["Sn", "6c", 0, 0, 0.1999], ["Sn", "6c", 0, 0, 0.379]], "relaxed_in": "r²SCAN", "starting_structure": "a calculated one from the Alexandria database"}, "values": {"sites": {"Pt": {"Vzz_1e21_V_per_m2": -10.3, "asymmetry": 0.0, "Vzz_axis": "along c (towards a neighbouring Cu)"}, "Cu": {"Vzz_1e21_V_per_m2": -2.7, "asymmetry": 0.0, "isotope": "63Cu", "quadrupole_coupling_size_MHz": 14.4, "highest_NQR_line_MHz": 7.18}, "Sn1": {"Vzz_1e21_V_per_m2": 3.64, "asymmetry": 0.0}, "Sn2": {"Vzz_1e21_V_per_m2": 10.1, "asymmetry": 0.0}}}, "ground_state": {"method": "r²SCAN", "program": "dft", "energy_above_hull_meV_per_atom": 48, "magnetic_order": "none"}, "notes_on_the_results": {"notes": ["By Löwdin's projections in the DFT code, Pt's d orbitals hold 9.10 electrons, and dxy + dx²−y² − (dxz + dyz)/2 − dz² is −0.01, with z along the axis of Vzz. These counts move charge from anions to cations, so they compare only between sites with like neighbours, and to about 0.03 electron. A positive imbalance makes Vzz more positive, but uneven p orbitals, which aren't counted, often outweigh it.", "The gradient at Pt is what is left of large parts that cancel.", "At Cu, Sn1 and Sn2, a coarser mesh of k-points may change the gradient by up to a quarter, or by 0.04 × 10²¹ V/m² where it is small."]}, "run_times": {"this_property": ["r²SCAN single point with electric field gradients (7 atoms, 3,200 k-points): 2.2 min on 4 vCPUs (Intel Xeon).", "r²SCAN single point with electric field gradients on a coarser k-mesh as a check (7 atoms, 1,350 k-points): 52 s on 4 vCPUs (Intel Xeon).", "r²SCAN single point (7 atoms, 722 k-points): 23 s on 4 vCPUs (AMD EPYC).", "Together these used 14 vCPU-minutes."]}}